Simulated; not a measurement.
{"formula": "CeZn", "space_group": "Pm-3m", "property": "plasma frequency and Fermi velocity", "method": {"name": "r²SCAN", "program": "The DFT code and BoltzTraP2 26.3.1", "known_error": "In our tests on 28 metals, its plasma frequencies missed the measured ones by 13% in the median and were mostly too high, most of all in the magnets Fe and FeSn, at 1.7 and 2.6 times the measured."}, "notes": ["BoltzTraP2 interpolated the bands from 3159 irreducible k-points. The sums over the Fermi surface are at 300 K, without spin–orbit coupling, averaged over magnetic domains. The plasma frequency is Drude's, unscreened. All electrons are taken to have one mean free path λ, which isn't calculated. Correlations that make electrons heavier are left out.", "These are the figures of the magnetic order that is given, and can change much with that order.", "Where Ce's 4f states lie at the Fermi level, their correlation can make the real velocity and plasma frequency far lower.", "The remaining notes are on the crystal's structure and ground state.", "A real form can lie above another if it is made at high pressure or temperature. DFT can also misrank two forms, as r²SCAN puts rutile above anatase, and hcp Co above bcc.", "r²SCAN leaves the 4f electron of trivalent Ce at the Fermi level, which can make an insulator a metal. A partly filled 4f shell has several states in r²SCAN, and a calculation can end in one that is up to 0.1 eV per atom above the lowest.", "r²SCAN can give a metal moments that are too large, or that the real one lacks, and can choose the wrong order."], "caution": "The crystal's structure or ground state is in some doubt; see the notes after the results.", "values": {"plasma_frequency_eV": 3.4, "rms_fermi_velocity_1e5_m_per_s": 2.73, "resistivity_times_mean_free_path_1e-16_ohm_m2": 13.6}, "structure": {"cell": {"a": 3.679}, "sites": [["Ce", "1a", 0, 0, 0], ["Zn", "1b", 0.5, 0.5, 0.5]], "relaxed_in": "r²SCAN", "starting_structure": "a measured one from the Crystallography Open Database"}, "ground_state": {"method": "r²SCAN", "program": "dft", "energy_above_hull_meV_per_atom": 25, "magnetic_order": "antiferromagnetic"}, "notes_on_the_results": {"notes": ["On their own k-mesh, these sums have 1.47 states per eV and atom at the Fermi level.", "The remaining notes are on the crystal's structure and ground state.", "The crystal lies 25 meV per atom above another structure of this formula, one built by analogy in space group Pmma.", "In its magnetic order, a distortion strains the crystal by up to 2.8%, which is averaged out in the structure that is given."]}, "run_times": {"this_property": ["r²SCAN single point with band energies, 10 runs (4 atoms, 2,028 k-points, spin-polarised): from 27 s (bands at 195 k-points) to 46 s (bands at 1,580 k-points) on 16 vCPUs (AMD EPYC), summing to 5.8 min.", "BoltzTraP2, band interpolation and Boltzmann transport, 5 runs (4 atoms, 10 bands): from 5 s (84 irreducible k-points) to 83 s (3,159 irreducible k-points) on 4 vCPUs (Intel Xeon), summing to 2.0 min.", "Together these used 1.7 vCPU-hours."]}}